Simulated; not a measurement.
{"formula": "Sr3Ni2O6", "space_group": "R-3c", "property": "shifts of the vibrations at Γ with pressure", "method": {"name": "harmonic modes at Γ, from force constants by displacements in r²SCAN+U, in cells with 2% less and more volume, with the shape and atoms relaxed, in the same magnetic order", "program": "The DFT code, with our own scripts for the modes and their slopes", "known_error": "We haven't tested a magnet's slopes against measurement, but in 14 insulators without moments, half of 62 measured slopes, all under 10 cm⁻¹ per GPa, were met within 0.4."}, "notes": ["A Grüneisen parameter is −d ln ν/d ln V, and a slope is that times the frequency over the bulk modulus, both at zero pressure and 0 K.", "In our tests, two codes' Grüneisen parameters differed by up to 0.15 for lines above 170 cm⁻¹, and mostly by up to 0.4 for those from 90 to 150, and none under 90 was compared. For a line near 90 cm⁻¹ that pressure softens fast, they were −5.9 and −4.4.", "Polar modes are taken at their transverse frequencies.", "The remaining notes are on the crystal's structure and ground state.", "In our tests on oxides of divalent Mn or Ni, the gap in r²SCAN with a U was mostly too narrow, by up to 1.8 eV.", "r²SCAN+U can choose the wrong magnetic order, or give one to a crystal that really has none."], "caution": "The crystal's structure or ground state is in some doubt; see the notes after the results.", "values": {"highest_mode_slope_cm-1_per_GPa": 4.6, "highest_mode_gruneisen_parameter": 0.99, "least_gruneisen_parameter_of_modes_from_50_cm-1": 0.5, "modes": [{"frequency_cm-1": 116, "symmetry": "A2g", "allowed_in": "neither Raman nor infrared", "gruneisen_parameter": 2.1, "slope_cm-1_per_GPa": 1.9, "kinetic_energy_and_motion": "Sr 94%"}, {"frequency_cm-1": 116, "symmetry": "A1g", "allowed_in": "Raman", "gruneisen_parameter": 2.4, "slope_cm-1_per_GPa": 2.1, "kinetic_energy_and_motion": "Sr 99%"}, {"frequency_cm-1": 124, "symmetry": "Eu", "allowed_in": "infrared", "gruneisen_parameter": 2.0, "slope_cm-1_per_GPa": 1.9, "kinetic_energy_and_motion": "Sr 97%"}, {"frequency_cm-1": 126, "symmetry": "Eg", "allowed_in": "Raman", "gruneisen_parameter": 2.4, "slope_cm-1_per_GPa": 2.3, "kinetic_energy_and_motion": "Sr 73%, Ni 25%"}, {"frequency_cm-1": 130, "symmetry": "A2u", "allowed_in": "infrared", "gruneisen_parameter": 2.0, "slope_cm-1_per_GPa": 2.0, "kinetic_energy_and_motion": "Sr 74%, Ni 19%"}, {"frequency_cm-1": 134, "symmetry": "Eg", "allowed_in": "Raman", "gruneisen_parameter": 0.5, "slope_cm-1_per_GPa": 0.5, "kinetic_energy_and_motion": "Sr 59%, Ni 33%"}, {"frequency_cm-1": 145, "symmetry": "A2u", "allowed_in": "infrared", "gruneisen_parameter": 3.0, "slope_cm-1_per_GPa": 3.4, "kinetic_energy_and_motion": "Sr 58%, Ni 40%"}, {"frequency_cm-1": 169, "symmetry": "Eu", "allowed_in": "infrared", "gruneisen_parameter": 1.5, "slope_cm-1_per_GPa": 2.0, "kinetic_energy_and_motion": "Ni 85%"}, {"frequency_cm-1": 172, "symmetry": "A1u", "allowed_in": "neither Raman nor infrared", "gruneisen_parameter": 1.49, "slope_cm-1_per_GPa": 2.0, "kinetic_energy_and_motion": "Sr 97%"}, {"frequency_cm-1": 176, "symmetry": "Eg", "allowed_in": "Raman", "gruneisen_parameter": 1.61, "slope_cm-1_per_GPa": 2.2, "kinetic_energy_and_motion": "Sr 87%"}, {"frequency_cm-1": 177, "symmetry": "A2g", "allowed_in": "neither Raman nor infrared", "gruneisen_parameter": 1.96, "slope_cm-1_per_GPa": 2.7, "kinetic_energy_and_motion": "Sr 62%, Ni 34%"}, {"frequency_cm-1": 177, "symmetry": "Eu", "allowed_in": "infrared", "gruneisen_parameter": 1.14, "slope_cm-1_per_GPa": 1.6, "kinetic_energy_and_motion": "Sr 77%"}, {"frequency_cm-1": 209, "symmetry": "Eg", "allowed_in": "Raman", "gruneisen_parameter": 1.38, "slope_cm-1_per_GPa": 2.2, "kinetic_energy_and_motion": "Sr 75%, Ni 21%"}, {"frequency_cm-1": 212, "symmetry": "Eu", "allowed_in": "infrared", "gruneisen_parameter": 1.93, "slope_cm-1_per_GPa": 3.2, "kinetic_energy_and_motion": "Ni 46%, O 44%"}, {"frequency_cm-1": 230, "symmetry": "Eu", "allowed_in": "infrared", "gruneisen_parameter": 2.42, "slope_cm-1_per_GPa": 4.3, "kinetic_energy_and_motion": "Sr 45%, O 30%, Ni 25%"}, {"frequency_cm-1": 233, "symmetry": "A2g", "allowed_in": "neither Raman nor infrared", "gruneisen_parameter": 1.73, "slope_cm-1_per_GPa": 3.1, "kinetic_energy_and_motion": "Ni 53%, O 24%, Sr 23%"}, {"frequency_cm-1": 245, "symmetry": "A2g", "allowed_in": "neither Raman nor infrared", "gruneisen_parameter": 2.44, "slope_cm-1_per_GPa": 4.7, "kinetic_energy_and_motion": "O 73%, Sr 19%"}, {"frequency_cm-1": 255, "symmetry": "Eg", "allowed_in": "Raman", "gruneisen_parameter": 2.75, "slope_cm-1_per_GPa": 5.5, "kinetic_energy_and_motion": "O 92%; stretches Ni–O"}, {"frequency_cm-1": 256, "symmetry": "A2u", "allowed_in": "infrared", "gruneisen_parameter": 2.91, "slope_cm-1_per_GPa": 5.8, "kinetic_energy_and_motion": "Ni 52%, O 39%; stretches Ni–O"}, {"frequency_cm-1": 265, "symmetry": "A1u", "allowed_in": "neither Raman nor infrared", "gruneisen_parameter": 1.3, "slope_cm-1_per_GPa": 2.7, "kinetic_energy_and_motion": "Ni 52%, O 45%"}, {"frequency_cm-1": 266, "symmetry": "A1g", "allowed_in": "Raman", "gruneisen_parameter": 2.18, "slope_cm-1_per_GPa": 4.5, "kinetic_energy_and_motion": "O 99%"}, {"frequency_cm-1": 270, "symmetry": "Eg", "allowed_in": "Raman", "gruneisen_parameter": 2.69, "slope_cm-1_per_GPa": 5.7, "kinetic_energy_and_motion": "O 95%; stretches Ni–O"}, {"frequency_cm-1": 314, "symmetry": "A2u", "allowed_in": "infrared", "gruneisen_parameter": 1.57, "slope_cm-1_per_GPa": 3.9, "kinetic_energy_and_motion": "O 96%"}, {"frequency_cm-1": 344, "symmetry": "A1u", "allowed_in": "neither Raman nor infrared", "gruneisen_parameter": 1.37, "slope_cm-1_per_GPa": 3.7, "kinetic_energy_and_motion": "O 96%"}, {"frequency_cm-1": 355, "symmetry": "Eu", "allowed_in": "infrared", "gruneisen_parameter": 1.58, "slope_cm-1_per_GPa": 4.4, "kinetic_energy_and_motion": "O 100%; stretches Ni–O"}, {"frequency_cm-1": 383, "symmetry": "Eu", "allowed_in": "infrared", "gruneisen_parameter": 1.36, "slope_cm-1_per_GPa": 4.1, "kinetic_energy_and_motion": "O 98%; stretches Ni–O"}, {"frequency_cm-1": 396, "symmetry": "A2g", "allowed_in": "neither Raman nor infrared", "gruneisen_parameter": 1.36, "slope_cm-1_per_GPa": 4.2, "kinetic_energy_and_motion": "O 98%; stretches Ni–O"}, {"frequency_cm-1": 410, "symmetry": "Eg", "allowed_in": "Raman", "gruneisen_parameter": 1.14, "slope_cm-1_per_GPa": 3.6, "kinetic_energy_and_motion": "O 99%"}, {"frequency_cm-1": 419, "symmetry": "Eu", "allowed_in": "infrared", "gruneisen_parameter": 0.92, "slope_cm-1_per_GPa": 3.0, "kinetic_energy_and_motion": "O 88%"}, {"frequency_cm-1": 432, "symmetry": "Eg", "allowed_in": "Raman", "gruneisen_parameter": 1.06, "slope_cm-1_per_GPa": 3.6, "kinetic_energy_and_motion": "O 99%"}, {"frequency_cm-1": 446, "symmetry": "A2u", "allowed_in": "infrared", "gruneisen_parameter": 0.85, "slope_cm-1_per_GPa": 3.0, "kinetic_energy_and_motion": "O 79%, Ni 21%"}, {"frequency_cm-1": 450, "symmetry": "Eu", "allowed_in": "infrared", "gruneisen_parameter": 0.98, "slope_cm-1_per_GPa": 3.4, "kinetic_energy_and_motion": "O 85%"}, {"frequency_cm-1": 491, "symmetry": "A1g", "allowed_in": "Raman", "gruneisen_parameter": 1.12, "slope_cm-1_per_GPa": 4.3, "kinetic_energy_and_motion": "O 100%; stretches Ni–O"}, {"frequency_cm-1": 507, "symmetry": "Eg", "allowed_in": "Raman", "gruneisen_parameter": 1.21, "slope_cm-1_per_GPa": 4.8, "kinetic_energy_and_motion": "O 100%; stretches Ni–O"}, {"frequency_cm-1": 509, "symmetry": "A2u", "allowed_in": "infrared", "gruneisen_parameter": 1.34, "slope_cm-1_per_GPa": 5.3, "kinetic_energy_and_motion": "O 56%, Ni 43%; stretches Ni–O"}, {"frequency_cm-1": 515, "symmetry": "Eu", "allowed_in": "infrared", "gruneisen_parameter": 1.16, "slope_cm-1_per_GPa": 4.7, "kinetic_energy_and_motion": "O 55%, Ni 45%; stretches Ni–O"}, {"frequency_cm-1": 521, "symmetry": "A1u", "allowed_in": "neither Raman nor infrared", "gruneisen_parameter": 1.06, "slope_cm-1_per_GPa": 4.3, "kinetic_energy_and_motion": "O 97%; stretches Ni–O"}, {"frequency_cm-1": 528, "symmetry": "Eg", "allowed_in": "Raman", "gruneisen_parameter": 1.11, "slope_cm-1_per_GPa": 4.6, "kinetic_energy_and_motion": "O 100%; stretches Ni–O"}, {"frequency_cm-1": 543, "symmetry": "A1u", "allowed_in": "neither Raman nor infrared", "gruneisen_parameter": 1.15, "slope_cm-1_per_GPa": 4.9, "kinetic_energy_and_motion": "O 61%, Ni 39%; stretches Ni–O"}, {"frequency_cm-1": 548, "symmetry": "Eu", "allowed_in": "infrared", "gruneisen_parameter": 1.14, "slope_cm-1_per_GPa": 4.9, "kinetic_energy_and_motion": "O 68%, Ni 31%; stretches Ni–O"}, {"frequency_cm-1": 586, "symmetry": "A2g", "allowed_in": "neither Raman nor infrared", "gruneisen_parameter": 0.97, "slope_cm-1_per_GPa": 4.4, "kinetic_energy_and_motion": "O 99%; stretches Ni–O"}, {"frequency_cm-1": 599, "symmetry": "A1g", "allowed_in": "Raman", "gruneisen_parameter": 0.99, "slope_cm-1_per_GPa": 4.6, "kinetic_energy_and_motion": "O 100%; stretches Ni–O"}], "bulk_modulus_GPa": 128, "percent_change_of_axes_for_1_percent_of_volume": {"a": 0.35, "c": 0.3}}, "structure": {"cell": {"a": 9.486, "c": 10.777}, "sites": [["Sr", "18e", 0.3662, 0, 0.25], ["Ni", "6a", 0, 0, 0.25], ["Ni", "6b", 0, 0, 0], ["O", "36f", 0.0251, 0.1691, 0.3917]], "relaxed_in": "r²SCAN+U (U = 2.4 eV on Ni)", "starting_structure": "a guess, made by putting other elements into another crystal's structure, and relaxing or resizing it with learned potentials"}, "ground_state": {"method": "r²SCAN+U", "program": "dft", "energy_above_hull_meV_per_atom": 0, "magnetic_order": "ferromagnetic", "kind_of_order_is_decided_in_this_method": false}, "notes_on_the_results": {"notes": ["A separate calculation of its harmonic spectrum, by frozen waves, found no imaginary mode at its own wavevectors.", "The remaining notes are on the crystal's structure and ground state.", "The magnetic order is undecided, since the lowest states are too close to rank with confidence.", "The gap depends on the order: in r²SCAN+U and on the same k-points, another state, with opposed spins and no net moment, has a gap that is 0.06 eV wider."]}, "run_times": {"this_property": ["r²SCAN+U relaxation in a fixed cell, 5 runs (22 atoms, 128 k-points, spin-polarised): from 16 s (1 step) to 34 s (4 steps) on 16 vCPUs (AMD EPYC), summing to 1.9 min.", "r²SCAN+U finite-difference Γ-point phonons with their ground state, 3 runs (22 atoms, 54 k-points, spin-polarised): 2.9 to 3.4 min each on 16 vCPUs (AMD EPYC), summing to 9.4 min.", "Together these used 3.0 vCPU-hours."]}}